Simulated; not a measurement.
{"formula": "KInS2", "space_group": "I4/mcm", "property": "band gap under pressure", "method": {"name": "r²SCAN, from cells of slightly less and more volume with the shape and atoms relaxed, at 0 K", "program": "dft", "known_error": "In our tests of r²SCAN on nine mostly stiff crystals without moments, the gap's dE/d ln V was on average 1.0 eV from the measured one and its dE/dP 7 meV per GPa, though a soft crystal's error per GPa can be many times that."}, "notes": ["The remaining notes are on the crystal's structure and ground state.", "The gap in r²SCAN is typically 20 to 30% too narrow, by our tests."], "caution": "The crystal's structure or ground state is in some doubt; see the notes after the results.", "values": {"gap_slope_with_pressure_meV_per_GPa": 44.3, "gap_slope_with_log_volume_eV": -1.17, "least_direct_gap_slope_with_log_volume_eV": -1.22, "hydrostatic_bulk_modulus_GPa": 26.3}, "structure": {"cell": {"a": 7.809, "c": 6.718}, "sites": [["K", "4a", 0, 0, 0.25], ["In", "4b", 0, 0.5, 0.25], ["S", "8h", 0.1676, 0.6676, 0]], "relaxed_in": "r²SCAN", "starting_structure": "a calculated one from the Materials Cloud three-dimensional crystals database, as copied in the data set Massive Atomic Diversity"}, "ground_state": {"method": "r²SCAN", "program": "dft", "energy_above_hull_meV_per_atom": 25, "band_gap_eV": 2.72, "magnetic_order": "none"}, "notes_on_the_results": {"notes": ["With 2% less and more volume (steps of 0.02 in ln V), and the shape and atoms relaxed, the pressure changes by +0.55 and −0.50 GPa, which is a bulk modulus of 26.3 GPa. Each 1% of volume changes a by 0.41% and c by 0.18%.", "The r²SCAN gap changes by +23 meV when squeezed and by −24 meV when stretched, so dE/d ln V is −1.17 eV and dE/dP is 44.3 meV per GPa.", "The least direct gap changes by +24 meV when squeezed and by −25 meV when stretched, so its dE/d ln V is −1.22 eV and its dE/dP is 46.3 meV per GPa.", "The remaining notes are on the crystal's structure and ground state.", "The crystal lies 25 meV per atom above another structure of this formula, a measured one (COD 8104474) in space group C2/c."]}, "run_times": {"this_property": ["r²SCAN relaxation in a fixed cell, 5 runs (8 atoms, 192 k-points): from 10 s (1 step) to 22 s (3 steps) on 4 vCPUs (Intel Xeon), summing to 78 s.", "r²SCAN single point with band energies, 3 runs (8 atoms, 45 k-points, bands at 40 k-points): 7 to 8 s each on 4 vCPUs (Intel Xeon), summing to 23 s.", "Together these used 6.7 vCPU-minutes."]}}